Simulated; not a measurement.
{"formula": "PrRu2Ge2", "space_group": "I4/mmm", "property": "phonon-limited electrical resistivity", "method": {"name": "Harmonic phonons and their coupling to the electrons by linear response in r²SCAN, without spin–orbit coupling, and then the Boltzmann equation, whose result our own script scales to the converged plasma energy", "program": "our DFT code", "known_error": "In our tests it gave 0.35 to 1.6 times the measured resistivities of 37 compounds, and typically 0.85 times, but no crystal in those tests has 4f moments."}, "notes": ["The mesh of phonons stands for a supercell 12 Å wide. The electrons' smearing of 0.4 eV, with which the phonons were calculated, can hide a weak charge-density wave. For the sums over the Fermi surface, the phonons and their coupling were interpolated onto a much denser mesh.", "The resistivity that is given without an axis is the inverse of the conductivity's mean over directions, the mean free path is a mean too, and the plasma energy a root mean square.", "The 4f moments of Pr, which would scatter the carriers too, are left out.", "In our tests on 20 superconductors, λ in r²SCAN was typically 1.5 times the value inferred from experiment.", "The remaining notes are on the crystal's structure and ground state.", "Pr is calculated as trivalent, with its 4f electrons held in the core, so their moment and levels are left out. Its PAW file is pslibrary's, regenerated with an added f projector that was set by agreement with VASP."], "caution": "Some of these results are doubtful; see the notes after them.", "values": {"resistivity_300K_microohm_cm": 17, "resistivity_by_axis_300K_microohm_cm": {"a": 24, "c": 10}, "resistivity_rise_300K_percent_per_K": 0.36, "resistivity_77K_microohm_cm": 2.7, "resistivity_of_8nm_wire_along_best_of_three_axes_300K_microohm_cm": 20, "current_weighted_mean_free_path_300K_nm": 9.5, "drude_lifetime_300K_fs": 15, "electronic_thermal_conductivity_by_wiedemann_franz_300K_W_per_m_K": 44, "plasma_energy_eV": 4.4, "plasma_energy_by_axis_eV": {"a": 3.6, "c": 5.7}, "root_mean_square_fermi_speed_1e6_m_per_s": 0.59, "states_of_both_spins_at_fermi_level_per_eV_per_atom": 0.4, "electron_phonon_coupling_lambda": 0.27, "transport_electron_phonon_coupling": 0.28, "phonon_energy_below_which_half_of_the_transport_coupling_lies_meV": 13, "phonon_energy_below_which_half_of_the_resistivity_at_77K_lies_meV": 12}, "structure": {"cell": {"a": 4.285, "c": 10.066}, "sites": [["Pr", "2a", 0, 0, 0], ["Ru", "4d", 0, 0.5, 0.25], ["Ge", "4e", 0, 0, 0.3648]], "relaxed_in": "r²SCAN", "starting_structure": "a calculated one from the Materials Project"}, "ground_state": {"method": "r²SCAN", "program": "our DFT code", "energy_above_hull_meV_per_atom": 0, "magnetic_order_without_4f_moments": "none"}, "notes_on_the_results": {"notes": ["In μΩ cm, the resistivity is 1207 times the transport coupling, λ_tr, over the square of the plasma energy in eV, times 0.96 for how fully 300 K excites the phonons, and times 1.00 for the rest: the current favours the states that scatter least, and the bands change within kT of the Fermi level. The rise with temperature and the value at 77 K are by Ziman's formula, which at 77 K lay 10 to 80% above the full Boltzmann equation in our tests.", "The wire is a square one along c, the best of three directions at right angles, whose walls scatter every electron diffusely. Wires in other directions may differ: in our two tests on cubic metals, they gave up to 7% more in NiAl, and about twice as much in ReO₃.", "The mean free path isn't scaled to the converged plasma energy, and its convergence with the mesh for the Fermi surface wasn't checked. With an eighth of the points on the mesh for the Fermi surface, the resistivity comes out within 1%, and the wire's differs by under 1%. The full mesh's density of states is within 3% of the converged one. The phonons' own mesh wasn't refined. At q = (0.5, 0, 0.5) in the reciprocal axes of the cell that is given, where a distortion would double the primitive cell, the phonons are merely interpolated, so an instability there could be missed."]}, "run_times": {"this_property": ["Our DFT code, r²SCAN single point, 2 runs (5 atoms): 7 s (128 k-points) and 11 s (972 k-points) on 4 vCPUs (Intel Xeon).", "Our DFT code, r²SCAN relaxation (5 atoms, 400 k-points, 2 steps): 14 s on 4 vCPUs (Intel Xeon).", "Our DFT code, r²SCAN DFPT electron–phonon coupling with its ground state, Boltzmann resistivity and Eliashberg equations (5 atoms, 432 k-points, 16-point q-mesh, 8,192-point fine k- and q-mesh): 55 min on 16 vCPUs (Intel Xeon).", "Together these used 15 vCPU-hours."]}}